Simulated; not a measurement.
{"material": "amorphous ZrO₂ on 4H-SiC", "family": "amorphous insulators on GaN and silicon carbide", "design": {"channel": "4H-SiC", "host": "Zr", "guest": null, "share": 0.1, "nitrogen": 0}, "what": "one periodic stack of amorphous ZrO₂ and 4H-SiC(0001), with two interfaces", "formula": "Zr31C120H24O74Si120", "method": "Quenched from the melt with the learned potential PET-MAD, and partly relaxed in r²SCAN with the channel's inner planes held. The barriers use this stack's line-up, HSE06 edges for the channel, and dielectric-dependent PBE0 edges for the vibrating glass. The channel is two mirrored halves, whose backs are capped with hydrogen and face each other across a gap.", "check_against_measurements": {"summary": "Barriers for holes were compared with 18 photoemission values from three groups, mostly of simple oxides on GaN. A change of insulator within one group's values was 0.63 eV off, against 1.03 eV for predicting no change, but among the metal oxides alone it was hardly better than predicting no change. Barriers for electrons failed the same check (1.6 eV off, no better than no change), and oxynitrides, the interface's own dipole and the other properties are unchecked.", "properties": {"barrier for holes": {"bar": "missed, with an error in a change of 0.63 eV, where 0.5 was allowed and predicting no change gives 1.03", "least_change_taken_as_resolved": "0.65 eV"}}, "failed": {"barrier for electrons": "an error in a change of 1.63 eV, against a bar of 0.50 and 1.60 for predicting no change"}}, "known_limit": "Against 12 measured cases on GaN and SiC, ten of this method's conduction edges were within about 0.8 eV, as often high as low. MgO's was about 3 eV too low, and that of an oxide of Al and Ti 1.5 eV too high. So a change in the barrier for electrons between insulators was no better than predicting none.", "caveats": ["By our own rule, a cell is partly crystallised if its cations' strongest Bragg peak is over half a perfect crystal's. Glassy ones have 0.15 to 0.4 of it, and some lie between.", "The hybrid's gaps of these glasses can miss those of real films by about 2 eV either way. Silica's is 9.9 eV against a measured 8.9 (Afanas'ev and Stesmans, 2000), and MgO's barriers on GaN are 2.3 eV for holes and 0.1 for electrons, against a measured 1.2 and 2.8 (Supardan and colleagues, 2019)."], "quench_ps": 13.8, "partly_crystallised": false, "strongest_bragg_peak_of_the_cations": 0.3, "barriers_ev": {"electrons": 0.149, "holes": 2.161}, "r2scan_gap_at_one_k_point_ev": 2.754, "largest_force_left_ev_angstrom": 0.125, "structure_from_learned_potential": {"lattice_angstrom": [[9.228, 5.328, 0.0], [-9.228, 5.328, 0.0], [0.0, 0.0, 43.725]], "sites_fractional": [["Si", 0.0052, 0.5053, 0.6281], ["Si", 0.1746, 0.8434, 0.6275], ["Si", 0.0059, 0.0078, 0.6261], ["Si", 0.1706, 0.3404, 0.6278], ["Si", 0.3358, 0.6728, 0.6285], ["Si", 0.3404, 0.1753, 0.6254], ["Si", 0.504, 0.5053, 0.6268], ["Si", 0.6739, 0.8425, 0.6271], ["Si", 0.5051, 0.0066, 0.6266], ["Si", 0.6715, 0.34, 0.6263], ["Si", 0.837, 0.6729, 0.6263], ["Si", 0.8397, 0.1747, 0.6254], ["C", 0.1707, 0.6737, 0.6134], ["C", 0.3393, 0.0065, 0.612], ["C", 0.171, 0.1739, 0.6125], ["C", 0.3369, 0.5067, 0.6134], ["C", 0.5036, 0.8377, 0.6135], ["C", 0.5054, 0.3403, 0.6116], ["C", 0.6705, 0.6737, 0.6125], ["C", 0.8389, 0.0062, 0.6118], ["C", 0.6702, 0.1718, 0.6122], ["C", 0.8393, 0.5066, 0.6128], ["C", 0.0054, 0.8394, 0.613], ["C", 0.0054, 0.3404, 0.6122], ["Si", 0.1672, 0.6677, 0.5698], ["Si", 0.3344, 0.0008, 0.569], ["Si", 0.167, 0.1682, 0.5692], ["Si", 0.3337, 0.5013, 0.5697], ["Si", 0.5002, 0.8335, 0.5696], ["Si", 0.5009, 0.3345, 0.5689], ["Si", 0.667, 0.6678, 0.5693], ["Si", 0.8342, 0.0008, 0.5689], ["Si", 0.6668, 0.1674, 0.5691], ["Si", 0.8346, 0.5011, 0.5694], ["Si", 0.001, 0.8341, 0.5694], ["Si", 0.0011, 0.3348, 0.5693], ["C", 0.1667, 0.5, 0.5549], ["C", 0.3333, 0.8333, 0.5549], ["C", 0.1667, 1.0, 0.5549], ["C", 0.3333, 0.3333, 0.5549], ["C", 0.5, 0.6667, 0.5549], ["C", 0.5, 0.1667, 0.5549], ["C", 0.6667, 0.5, 0.5549], ["C", 0.8333, 0.8333, 0.5549], ["C", 0.6667, 1.0, 0.5549], ["C", 0.8333, 0.3333, 0.5549], ["C", 0.0, 0.6667, 0.5549], ["C", 0.0, 0.1667, 0.5549], ["Si", 0.1667, 0.5, 0.5116], ["Si", 0.3333, 0.8333, 0.5116], ["Si", 0.1667, 1.0, 0.5116], ["Si", 0.3333, 0.3333, 0.5116], ["Si", 0.5, 0.6667, 0.5116], ["Si", 0.5, 0.1667, 0.5116], ["Si", 0.6667, 0.5, 0.5116], ["Si", 0.8333, 0.8333, 0.5116], ["Si", 0.6667, 1.0, 0.5116], ["Si", 0.8333, 0.3333, 0.5116], ["Si", 0.0, 0.6667, 0.5116], ["Si", 0.0, 0.1667, 0.5116], ["C", 0.1667, 0.6667, 0.4971], ["C", 0.3333, 0.0, 0.4971], ["C", 0.1667, 0.1667, 0.4971], ["C", 0.3333, 0.5, 0.4971], ["C", 0.5, 0.8333, 0.4971], ["C", 0.5, 0.3333, 0.4971], ["C", 0.6667, 0.6667, 0.4971], ["C", 0.8333, 0.0, 0.4971], ["C", 0.6667, 0.1667, 0.4971], ["C", 0.8333, 0.5, 0.4971], ["C", 0.0, 0.8333, 0.4971], ["C", 0.0, 0.3333, 0.4971], ["Si", 0.1667, 0.6667, 0.454], ["Si", 0.3333, 0.0, 0.454], ["Si", 0.1667, 0.1667, 0.454], ["Si", 0.3333, 0.5, 0.454], ["Si", 0.5, 0.8333, 0.454], ["Si", 0.5, 0.3333, 0.454], ["Si", 0.6667, 0.6667, 0.454], ["Si", 0.8333, 0.0, 0.454], ["Si", 0.6667, 0.1667, 0.454], ["Si", 0.8333, 0.5, 0.454], ["Si", 0.0, 0.8333, 0.454], ["Si", 0.0, 0.3333, 0.454], ["C", 1.0, 0.5, 0.4397], ["C", 0.1667, 0.8333, 0.4397], ["C", 0.0, 0.0, 0.4397], ["C", 0.1667, 0.3333, 0.4397], ["C", 0.3333, 0.6667, 0.4397], ["C", 0.3333, 0.1667, 0.4397], ["C", 0.5, 0.5, 0.4397], ["C", 0.6667, 0.8333, 0.4397], ["C", 0.5, 1.0, 0.4397], ["C", 0.6667, 0.3333, 0.4397], ["C", 0.8333, 0.6667, 0.4397], ["C", 0.8333, 0.1667, 0.4397], ["Si", 1.0, 0.5, 0.3964], ["Si", 0.1667, 0.8333, 0.3964], ["Si", 0.0, 0.0, 0.3964], ["Si", 0.1667, 0.3333, 0.3964], ["Si", 0.3333, 0.6667, 0.3964], ["Si", 0.3333, 0.1667, 0.3964], ["Si", 0.5, 0.5, 0.3964], ["Si", 0.6667, 0.8333, 0.3964], ["Si", 0.5, 1.0, 0.3964], ["Si", 0.6667, 0.3333, 0.3964], ["Si", 0.8333, 0.6667, 0.3964], ["Si", 0.8333, 0.1667, 0.3964], ["C", 0.1667, 0.6667, 0.382], ["C", 0.3333, 0.0, 0.382], ["C", 0.1667, 0.1667, 0.382], ["C", 0.3333, 0.5, 0.382], ["C", 0.5, 0.8333, 0.382], ["C", 0.5, 0.3333, 0.382], ["C", 0.6667, 0.6667, 0.382], ["C", 0.8333, 0.0, 0.382], ["C", 0.6667, 0.1667, 0.382], ["C", 0.8333, 0.5, 0.382], ["C", 0.0, 0.8333, 0.382], ["C", 0.0, 0.3333, 0.382], ["H", 0.1667, 0.6667, 0.3575], ["H", 0.3333, 0.0, 0.3575], ["H", 0.1667, 0.1667, 0.3575], ["H", 0.3333, 0.5, 0.3575], ["H", 0.5, 0.8333, 0.3575], ["H", 0.5, 0.3333, 0.3575], ["H", 0.6667, 0.6667, 0.3575], ["H", 0.8333, 0.0, 0.3575], ["H", 0.6667, 0.1667, 0.3575], ["H", 0.8333, 0.5, 0.3575], ["H", 0.0, 0.8333, 0.3575], ["H", 0.0, 0.3333, 0.3575], ["Si", 0.9996, 0.5001, 0.0003], ["Si", 0.1621, 0.8355, 0.9988], ["Si", 0.9958, 0.9991, 0.9998], ["Si", 0.1658, 0.3318, 1.0], ["Si", 0.3283, 0.6627, 0.0011], ["Si", 0.3327, 0.1667, 0.0017], ["Si", 0.4965, 0.4978, 0.9994], ["Si", 0.6629, 0.832, 0.9995], ["Si", 0.4919, 0.9955, 0.9997], ["Si", 0.6657, 0.3342, 0.9997], ["Si", 0.8317, 0.666, 0.999], ["Si", 0.828, 0.1654, 0.001], ["C", 0.1641, 0.6687, 0.0139], ["C", 0.3293, 0.998, 0.0149], ["C", 0.1635, 0.165, 0.0143], ["C", 0.3305, 0.4971, 0.0146], ["C", 0.4968, 0.8318, 0.0145], ["C", 0.4999, 0.3342, 0.0145], ["C", 0.6644, 0.6653, 0.0132], ["C", 0.8297, 0.9986, 0.0143], ["C", 0.6606, 0.1643, 0.0137], ["C", 0.8323, 0.5004, 0.0143], ["C", 0.9961, 0.8331, 0.0139], ["C", 0.9988, 0.3322, 0.0143], ["Si", 0.1662, 0.6675, 0.0573], ["Si", 0.3326, 0.9992, 0.0577], ["Si", 0.1658, 0.1663, 0.0576], ["Si", 0.3328, 0.4992, 0.0577], ["Si", 0.4997, 0.8334, 0.0575], ["Si", 0.5004, 0.3339, 0.0576], ["Si", 0.6664, 0.6664, 0.057], ["Si", 0.8327, 0.9995, 0.0575], ["Si", 0.6652, 0.1661, 0.0573], ["Si", 0.8331, 0.5004, 0.0574], ["Si", 0.9994, 0.8332, 0.0573], ["Si", 0.0001, 0.3333, 0.0575], ["C", 0.1667, 0.5, 0.0719], ["C", 0.3333, 0.8333, 0.0719], ["C", 0.1667, 1.0, 0.0719], ["C", 0.3333, 0.3333, 0.0719], ["C", 0.5, 0.6667, 0.0719], ["C", 0.5, 0.1667, 0.0719], ["C", 0.6667, 0.5, 0.0719], ["C", 0.8333, 0.8333, 0.0719], ["C", 0.6667, 1.0, 0.0719], ["C", 0.8333, 0.3333, 0.0719], ["C", 0.0, 0.6667, 0.0719], ["C", 0.0, 0.1667, 0.0719], ["Si", 0.1667, 0.5, 0.1152], ["Si", 0.3333, 0.8333, 0.1152], ["Si", 0.1667, 1.0, 0.1152], ["Si", 0.3333, 0.3333, 0.1152], ["Si", 0.5, 0.6667, 0.1152], ["Si", 0.5, 0.1667, 0.1152], ["Si", 0.6667, 0.5, 0.1152], ["Si", 0.8333, 0.8333, 0.1152], ["Si", 0.6667, 1.0, 0.1152], ["Si", 0.8333, 0.3333, 0.1152], ["Si", 0.0, 0.6667, 0.1152], ["Si", 0.0, 0.1667, 0.1152], ["C", 0.1667, 0.6667, 0.1296], ["C", 0.3333, 0.0, 0.1296], ["C", 0.1667, 0.1667, 0.1296], ["C", 0.3333, 0.5, 0.1296], ["C", 0.5, 0.8333, 0.1296], ["C", 0.5, 0.3333, 0.1296], ["C", 0.6667, 0.6667, 0.1296], ["C", 0.8333, 0.0, 0.1296], ["C", 0.6667, 0.1667, 0.1296], ["C", 0.8333, 0.5, 0.1296], ["C", 0.0, 0.8333, 0.1296], ["C", 0.0, 0.3333, 0.1296], ["Si", 0.1667, 0.6667, 0.1728], ["Si", 0.3333, 0.0, 0.1728], ["Si", 0.1667, 0.1667, 0.1728], ["Si", 0.3333, 0.5, 0.1728], ["Si", 0.5, 0.8333, 0.1728], ["Si", 0.5, 0.3333, 0.1728], ["Si", 0.6667, 0.6667, 0.1728], ["Si", 0.8333, 0.0, 0.1728], ["Si", 0.6667, 0.1667, 0.1728], ["Si", 0.8333, 0.5, 0.1728], ["Si", 0.0, 0.8333, 0.1728], ["Si", 0.0, 0.3333, 0.1728], ["C", 1.0, 0.5, 0.187], ["C", 0.1667, 0.8333, 0.187], ["C", 0.0, 0.0, 0.187], ["C", 0.1667, 0.3333, 0.187], ["C", 0.3333, 0.6667, 0.187], ["C", 0.3333, 0.1667, 0.187], ["C", 0.5, 0.5, 0.187], ["C", 0.6667, 0.8333, 0.187], ["C", 0.5, 1.0, 0.187], ["C", 0.6667, 0.3333, 0.187], ["C", 0.8333, 0.6667, 0.187], ["C", 0.8333, 0.1667, 0.187], ["Si", 1.0, 0.5, 0.2303], ["Si", 0.1667, 0.8333, 0.2303], ["Si", 0.0, 0.0, 0.2303], ["Si", 0.1667, 0.3333, 0.2303], ["Si", 0.3333, 0.6667, 0.2303], ["Si", 0.3333, 0.1667, 0.2303], ["Si", 0.5, 0.5, 0.2303], ["Si", 0.6667, 0.8333, 0.2303], ["Si", 0.5, 1.0, 0.2303], ["Si", 0.6667, 0.3333, 0.2303], ["Si", 0.8333, 0.6667, 0.2303], ["Si", 0.8333, 0.1667, 0.2303], ["C", 0.1667, 0.6667, 0.2448], ["C", 0.3333, 0.0, 0.2448], ["C", 0.1667, 0.1667, 0.2448], ["C", 0.3333, 0.5, 0.2448], ["C", 0.5, 0.8333, 0.2448], ["C", 0.5, 0.3333, 0.2448], ["C", 0.6667, 0.6667, 0.2448], ["C", 0.8333, 0.0, 0.2448], ["C", 0.6667, 0.1667, 0.2448], ["C", 0.8333, 0.5, 0.2448], ["C", 0.0, 0.8333, 0.2448], ["C", 0.0, 0.3333, 0.2448], ["H", 0.1667, 0.6667, 0.2692], ["H", 0.3333, 0.0, 0.2692], ["H", 0.1667, 0.1667, 0.2692], ["H", 0.3333, 0.5, 0.2692], ["H", 0.5, 0.8333, 0.2692], ["H", 0.5, 0.3333, 0.2692], ["H", 0.6667, 0.6667, 0.2692], ["H", 0.8333, 0.0, 0.2692], ["H", 0.6667, 0.1667, 0.2692], ["H", 0.8333, 0.5, 0.2692], ["H", 0.0, 0.8333, 0.2692], ["H", 0.0, 0.3333, 0.2692], ["O", 0.2728, 0.0723, 0.7846], ["Zr", 0.025, 0.7214, 0.7477], ["O", 0.0268, 0.8695, 0.7151], ["O", 0.3275, 0.654, 0.964], ["Zr", 0.6935, 0.0489, 0.6926], ["O", 0.1396, 0.4813, 0.8028], ["Zr", 0.6604, 0.4946, 0.6905], ["Zr", 0.4794, 0.8048, 0.9375], ["O", 0.2926, 0.8777, 0.8471], ["O", 0.8138, 0.265, 0.7807], ["O", 0.1768, 0.6882, 0.7203], ["Zr", 0.7566, 0.3757, 0.7471], ["O", 0.1388, 0.5753, 0.8633], ["O", 0.4026, 0.6179, 0.9085], ["O", 0.8281, 0.1671, 0.9636], ["O", 0.677, 0.3528, 0.6633], ["Zr", 0.9826, 0.1931, 0.9353], ["Zr", 0.5417, 0.6824, 0.8704], ["Zr", 0.0233, 0.5704, 0.813], ["Zr", 0.5291, 0.7083, 0.7427], ["O", 0.8549, 0.5543, 0.7209], ["O", 0.5724, 0.3431, 0.7241], ["O", 0.4833, 0.4875, 0.9621], ["O", 0.3206, 0.836, 0.9078], ["Zr", 0.4984, 0.2745, 0.8777], ["O", 0.5004, 0.8193, 0.8412], ["Zr", 0.3907, 0.2021, 0.7515], ["Zr", 0.5413, 0.5022, 0.8088], ["O", 0.9479, 0.0331, 0.9057], ["O", 0.0189, 0.503, 0.6654], ["Zr", 0.3122, 0.0218, 0.9336], ["O", 0.1498, 0.3146, 0.9013], ["O", 0.9569, 0.8304, 0.7737], ["Zr", 0.884, 0.1499, 0.7562], ["Zr", 0.6689, 0.2446, 0.8137], ["O", 0.7098, 0.4029, 0.895], ["O", 0.1718, 0.3529, 0.6653], ["O", 0.5254, 0.0388, 0.7956], ["O", 0.3143, 0.2102, 0.908], ["O", 0.8394, 0.6714, 0.9611], ["O", 0.8276, 0.6783, 0.6642], ["O", 0.3376, 0.1668, 0.9647], ["O", 0.2438, 0.2103, 0.7256], ["O", 0.0786, 0.2358, 0.8459], ["Zr", 0.9232, 0.8298, 0.9277], ["O", 0.9485, 0.6457, 0.907], ["O", 0.6322, 0.4131, 0.8382], ["O", 0.0755, 0.2137, 0.7779], ["O", 0.1677, 0.7487, 0.7869], ["O", 0.6952, 0.8674, 0.6647], ["Zr", 0.3355, 0.8498, 0.6966], ["O", 0.9856, 0.0015, 0.9617], ["O", 0.7482, 0.2004, 0.725], ["O", 0.3388, 0.0224, 0.7201], ["O", 0.1971, 0.8685, 0.6651], ["O", 0.6434, 0.6673, 0.7791], ["O", 0.7071, 0.6917, 0.8387], ["O", 0.0147, 0.9796, 0.8321], ["Zr", 0.4844, 0.9572, 0.8735], ["O", 0.0112, 0.0053, 0.6642], ["Zr", 0.1568, 0.4895, 0.6946], ["O", 0.4238, 0.5357, 0.8376], ["O", 0.6792, 0.3443, 0.9623], ["O", 0.7853, 0.9793, 0.784], ["O", 0.5103, 0.001, 0.6649], ["O", 0.5127, 0.4717, 0.8898], ["Zr", 0.3815, 0.8404, 0.8045], ["O", 0.3585, 0.3645, 0.7821], ["O", 0.5927, 0.3288, 0.781], ["O", 0.0541, 0.3715, 0.7339], ["O", 0.1244, 0.9313, 0.9011], ["O", 0.9089, 0.3139, 0.9085], ["Zr", 0.1406, 0.7555, 0.8791], ["O", 0.3463, 0.5413, 0.7268], ["O", 0.6746, 0.6799, 0.7153], ["O", 0.7583, 0.7331, 0.8974], ["O", 0.167, 0.3234, 0.9615], ["O", 0.3125, 0.1974, 0.8476], ["O", 0.8361, 0.1739, 0.6624], ["O", 0.4674, 0.9752, 0.9617], ["Zr", 0.1953, 0.0614, 0.6938], ["O", 0.5143, 0.5045, 0.6638], ["O", 0.5963, 0.883, 0.8968], ["O", 0.9981, 0.4962, 0.9631], ["Zr", 0.218, 0.4371, 0.7665], ["O", 0.3243, 0.6777, 0.6668], ["Zr", 0.7816, 0.5882, 0.8706], ["Zr", 0.8349, 0.8445, 0.8038], ["Zr", 0.3596, 0.4229, 0.9252], ["O", 0.6522, 0.8319, 0.962], ["O", 0.3987, 0.6911, 0.778], ["Zr", 0.1751, 0.1494, 0.8096], ["O", 0.97, 0.6833, 0.8458], ["O", 0.1581, 0.8548, 0.9614], ["O", 0.5202, 0.87, 0.719], ["O", 0.5807, 0.1521, 0.8534], ["O", 0.3385, 0.1766, 0.6624], ["O", 0.8938, 0.5434, 0.778], ["O", 0.8749, 0.3715, 0.8381], ["Zr", 0.8458, 0.8449, 0.6943], ["Zr", 0.8402, 0.4413, 0.9327], ["O", 0.4863, 0.1111, 0.9053], ["Zr", 0.1324, 0.1274, 0.8783], ["Zr", 0.0221, 0.3635, 0.8672], ["O", 0.8332, 0.0055, 0.7186]]}, "structure_after_r2scan": {"lattice_angstrom": [[9.228, 5.328, 0.0], [-9.228, 5.328, 0.0], [0.0, 0.0, 43.725]], "sites_fractional": [["Si", 0.0036, 0.5006, 0.6279], ["Si", 0.1731, 0.8386, 0.6272], ["Si", 0.004, 0.0026, 0.6262], ["Si", 0.1687, 0.3352, 0.6275], ["Si", 0.3339, 0.6672, 0.6282], ["Si", 0.3385, 0.1708, 0.6255], ["Si", 0.5024, 0.5008, 0.6267], ["Si", 0.6726, 0.8376, 0.6268], ["Si", 0.5034, 0.0017, 0.6265], ["Si", 0.6697, 0.3352, 0.626], ["Si", 0.8348, 0.6673, 0.6262], ["Si", 0.8378, 0.1702, 0.6253], ["C", 0.1692, 0.6695, 0.6133], ["C", 0.338, 0.0028, 0.6121], ["C", 0.1693, 0.1693, 0.6125], ["C", 0.3355, 0.5022, 0.6134], ["C", 0.5023, 0.8334, 0.6135], ["C", 0.5035, 0.336, 0.6116], ["C", 0.669, 0.6694, 0.6125], ["C", 0.8378, 0.0026, 0.6119], ["C", 0.6687, 0.1678, 0.6122], ["C", 0.8378, 0.5022, 0.6127], ["C", 0.0035, 0.8347, 0.613], ["C", 0.0036, 0.336, 0.6122], ["Si", 0.1669, 0.667, 0.5697], ["Si", 0.3343, 0.0003, 0.5691], ["Si", 0.1667, 0.1673, 0.5692], ["Si", 0.3335, 0.5004, 0.5697], ["Si", 0.5, 0.8327, 0.5696], ["Si", 0.5005, 0.3337, 0.5689], ["Si", 0.6668, 0.6671, 0.5693], ["Si", 0.8342, 0.0003, 0.569], ["Si", 0.6664, 0.1667, 0.5691], ["Si", 0.8344, 0.5004, 0.5694], ["Si", 0.0006, 0.8332, 0.5694], ["Si", 0.0008, 0.3339, 0.5692], ["C", 0.1667, 0.5, 0.5549], ["C", 0.3333, 0.8333, 0.5549], ["C", 0.1667, 1.0, 0.5549], ["C", 0.3333, 0.3333, 0.5549], ["C", 0.5, 0.6667, 0.5549], ["C", 0.5, 0.1667, 0.5549], ["C", 0.6667, 0.5, 0.5549], ["C", 0.8333, 0.8333, 0.5549], ["C", 0.6667, 1.0, 0.5549], ["C", 0.8333, 0.3333, 0.5549], ["C", 0.0, 0.6667, 0.5549], ["C", 0.0, 0.1667, 0.5549], ["Si", 0.1667, 0.5, 0.5116], ["Si", 0.3333, 0.8333, 0.5116], ["Si", 0.1667, 1.0, 0.5116], ["Si", 0.3333, 0.3333, 0.5116], ["Si", 0.5, 0.6667, 0.5116], ["Si", 0.5, 0.1667, 0.5116], ["Si", 0.6667, 0.5, 0.5116], ["Si", 0.8333, 0.8333, 0.5116], ["Si", 0.6667, 1.0, 0.5116], ["Si", 0.8333, 0.3333, 0.5116], ["Si", 0.0, 0.6667, 0.5116], ["Si", 0.0, 0.1667, 0.5116], ["C", 0.1667, 0.6667, 0.4971], ["C", 0.3333, 0.0, 0.4971], ["C", 0.1667, 0.1667, 0.4971], ["C", 0.3333, 0.5, 0.4971], ["C", 0.5, 0.8333, 0.4971], ["C", 0.5, 0.3333, 0.4971], ["C", 0.6667, 0.6667, 0.4971], ["C", 0.8333, 0.0, 0.4971], ["C", 0.6667, 0.1667, 0.4971], ["C", 0.8333, 0.5, 0.4971], ["C", 0.0, 0.8333, 0.4971], ["C", 0.0, 0.3333, 0.4971], ["Si", 0.1667, 0.6667, 0.454], ["Si", 0.3333, 0.0, 0.454], ["Si", 0.1667, 0.1667, 0.454], ["Si", 0.3333, 0.5, 0.454], ["Si", 0.5, 0.8333, 0.454], ["Si", 0.5, 0.3333, 0.454], ["Si", 0.6667, 0.6667, 0.454], ["Si", 0.8333, 0.0, 0.454], ["Si", 0.6667, 0.1667, 0.454], ["Si", 0.8333, 0.5, 0.454], ["Si", 0.0, 0.8333, 0.454], ["Si", 0.0, 0.3333, 0.454], ["C", 1.0, 0.5, 0.4397], ["C", 0.1667, 0.8333, 0.4397], ["C", 0.0, 0.0, 0.4397], ["C", 0.1667, 0.3333, 0.4397], ["C", 0.3333, 0.6667, 0.4397], ["C", 0.3333, 0.1667, 0.4397], ["C", 0.5, 0.5, 0.4397], ["C", 0.6667, 0.8333, 0.4397], ["C", 0.5, 1.0, 0.4397], ["C", 0.6667, 0.3333, 0.4397], ["C", 0.8333, 0.6667, 0.4397], ["C", 0.8333, 0.1667, 0.4397], ["Si", 1.0, 0.5, 0.3964], ["Si", 0.1667, 0.8333, 0.3964], ["Si", 0.0, 0.0, 0.3964], ["Si", 0.1667, 0.3333, 0.3964], ["Si", 0.3333, 0.6667, 0.3964], ["Si", 0.3333, 0.1667, 0.3964], ["Si", 0.5, 0.5, 0.3964], ["Si", 0.6667, 0.8333, 0.3964], ["Si", 0.5, 1.0, 0.3964], ["Si", 0.6667, 0.3333, 0.3964], ["Si", 0.8333, 0.6667, 0.3964], ["Si", 0.8333, 0.1667, 0.3964], ["C", 0.1667, 0.6667, 0.382], ["C", 0.3333, 0.0, 0.382], ["C", 0.1667, 0.1667, 0.382], ["C", 0.3333, 0.5, 0.382], ["C", 0.5, 0.8333, 0.382], ["C", 0.5, 0.3333, 0.382], ["C", 0.6667, 0.6667, 0.382], ["C", 0.8333, 0.0, 0.382], ["C", 0.6667, 0.1667, 0.382], ["C", 0.8333, 0.5, 0.382], ["C", 0.0, 0.8333, 0.382], ["C", 0.0, 0.3333, 0.382], ["H", 0.1667, 0.6667, 0.3575], ["H", 0.3333, 0.0, 0.3575], ["H", 0.1667, 0.1667, 0.3575], ["H", 0.3333, 0.5, 0.3575], ["H", 0.5, 0.8333, 0.3575], ["H", 0.5, 0.3333, 0.3575], ["H", 0.6667, 0.6667, 0.3575], ["H", 0.8333, 0.0, 0.3575], ["H", 0.6667, 0.1667, 0.3575], ["H", 0.8333, 0.5, 0.3575], ["H", 0.0, 0.8333, 0.3575], ["H", 0.0, 0.3333, 0.3575], ["Si", 0.9982, 0.4995, 0.9999], ["Si", 0.1604, 0.8326, 0.9992], ["Si", 0.9951, 0.9967, 0.0001], ["Si", 0.1653, 0.3299, 0.9999], ["Si", 0.3268, 0.6604, 0.0013], ["Si", 0.332, 0.1642, 0.0011], ["Si", 0.4955, 0.4959, 0.9997], ["Si", 0.6619, 0.8306, 0.9998], ["Si", 0.4912, 0.9922, 0.9997], ["Si", 0.6643, 0.3317, 0.9997], ["Si", 0.8297, 0.6654, 0.9999], ["Si", 0.829, 0.1661, 0.0003], ["C", 0.1629, 0.6667, 0.014], ["C", 0.329, 0.9964, 0.0146], ["C", 0.1635, 0.1632, 0.0141], ["C", 0.3297, 0.4954, 0.0147], ["C", 0.4957, 0.8296, 0.0146], ["C", 0.4987, 0.3319, 0.0143], ["C", 0.6625, 0.664, 0.0137], ["C", 0.8294, 0.9986, 0.0139], ["C", 0.6604, 0.1621, 0.0134], ["C", 0.8309, 0.4988, 0.0141], ["C", 0.9956, 0.8317, 0.0144], ["C", 0.9987, 0.3321, 0.014], ["Si", 0.1658, 0.667, 0.0574], ["Si", 0.3325, 0.9989, 0.0576], ["Si", 0.1659, 0.1659, 0.0575], ["Si", 0.3326, 0.4988, 0.0577], ["Si", 0.4994, 0.8329, 0.0576], ["Si", 0.5002, 0.3333, 0.0575], ["Si", 0.6657, 0.666, 0.0572], ["Si", 0.8325, 0.9996, 0.0574], ["Si", 0.6651, 0.1655, 0.0572], ["Si", 0.8329, 0.5, 0.0573], ["Si", 0.9994, 0.8331, 0.0575], ["Si", 0.0002, 0.3333, 0.0574], ["C", 0.1667, 0.5, 0.0719], ["C", 0.3333, 0.8333, 0.0719], ["C", 0.1667, 1.0, 0.0719], ["C", 0.3333, 0.3333, 0.0719], ["C", 0.5, 0.6667, 0.0719], ["C", 0.5, 0.1667, 0.0719], ["C", 0.6667, 0.5, 0.0719], ["C", 0.8333, 0.8333, 0.0719], ["C", 0.6667, 1.0, 0.0719], ["C", 0.8333, 0.3333, 0.0719], ["C", 0.0, 0.6667, 0.0719], ["C", 0.0, 0.1667, 0.0719], ["Si", 0.1667, 0.5, 0.1152], ["Si", 0.3333, 0.8333, 0.1152], ["Si", 0.1667, 1.0, 0.1152], ["Si", 0.3333, 0.3333, 0.1152], ["Si", 0.5, 0.6667, 0.1152], ["Si", 0.5, 0.1667, 0.1152], ["Si", 0.6667, 0.5, 0.1152], ["Si", 0.8333, 0.8333, 0.1152], ["Si", 0.6667, 1.0, 0.1152], ["Si", 0.8333, 0.3333, 0.1152], ["Si", 0.0, 0.6667, 0.1152], ["Si", 0.0, 0.1667, 0.1152], ["C", 0.1667, 0.6667, 0.1296], ["C", 0.3333, 0.0, 0.1296], ["C", 0.1667, 0.1667, 0.1296], ["C", 0.3333, 0.5, 0.1296], ["C", 0.5, 0.8333, 0.1296], ["C", 0.5, 0.3333, 0.1296], ["C", 0.6667, 0.6667, 0.1296], ["C", 0.8333, 0.0, 0.1296], ["C", 0.6667, 0.1667, 0.1296], ["C", 0.8333, 0.5, 0.1296], ["C", 0.0, 0.8333, 0.1296], ["C", 0.0, 0.3333, 0.1296], ["Si", 0.1667, 0.6667, 0.1728], ["Si", 0.3333, 0.0, 0.1728], ["Si", 0.1667, 0.1667, 0.1728], ["Si", 0.3333, 0.5, 0.1728], ["Si", 0.5, 0.8333, 0.1728], ["Si", 0.5, 0.3333, 0.1728], ["Si", 0.6667, 0.6667, 0.1728], ["Si", 0.8333, 0.0, 0.1728], ["Si", 0.6667, 0.1667, 0.1728], ["Si", 0.8333, 0.5, 0.1728], ["Si", 0.0, 0.8333, 0.1728], ["Si", 0.0, 0.3333, 0.1728], ["C", 1.0, 0.5, 0.187], ["C", 0.1667, 0.8333, 0.187], ["C", 0.0, 0.0, 0.187], ["C", 0.1667, 0.3333, 0.187], ["C", 0.3333, 0.6667, 0.187], ["C", 0.3333, 0.1667, 0.187], ["C", 0.5, 0.5, 0.187], ["C", 0.6667, 0.8333, 0.187], ["C", 0.5, 1.0, 0.187], ["C", 0.6667, 0.3333, 0.187], ["C", 0.8333, 0.6667, 0.187], ["C", 0.8333, 0.1667, 0.187], ["Si", 1.0, 0.5, 0.2303], ["Si", 0.1667, 0.8333, 0.2303], ["Si", 0.0, 0.0, 0.2303], ["Si", 0.1667, 0.3333, 0.2303], ["Si", 0.3333, 0.6667, 0.2303], ["Si", 0.3333, 0.1667, 0.2303], ["Si", 0.5, 0.5, 0.2303], ["Si", 0.6667, 0.8333, 0.2303], ["Si", 0.5, 1.0, 0.2303], ["Si", 0.6667, 0.3333, 0.2303], ["Si", 0.8333, 0.6667, 0.2303], ["Si", 0.8333, 0.1667, 0.2303], ["C", 0.1667, 0.6667, 0.2448], ["C", 0.3333, 0.0, 0.2448], ["C", 0.1667, 0.1667, 0.2448], ["C", 0.3333, 0.5, 0.2448], ["C", 0.5, 0.8333, 0.2448], ["C", 0.5, 0.3333, 0.2448], ["C", 0.6667, 0.6667, 0.2448], ["C", 0.8333, 0.0, 0.2448], ["C", 0.6667, 0.1667, 0.2448], ["C", 0.8333, 0.5, 0.2448], ["C", 0.0, 0.8333, 0.2448], ["C", 0.0, 0.3333, 0.2448], ["H", 0.1667, 0.6667, 0.2692], ["H", 0.3333, 0.0, 0.2692], ["H", 0.1667, 0.1667, 0.2692], ["H", 0.3333, 0.5, 0.2692], ["H", 0.5, 0.8333, 0.2692], ["H", 0.5, 0.3333, 0.2692], ["H", 0.6667, 0.6667, 0.2692], ["H", 0.8333, 0.0, 0.2692], ["H", 0.6667, 0.1667, 0.2692], ["H", 0.8333, 0.5, 0.2692], ["H", 0.0, 0.8333, 0.2692], ["H", 0.0, 0.3333, 0.2692], ["O", 0.2612, 0.0476, 0.7832], ["Zr", 0.0183, 0.7016, 0.7473], ["O", 0.0234, 0.8551, 0.7152], ["O", 0.3226, 0.6484, 0.9643], ["Zr", 0.6904, 0.0347, 0.6917], ["O", 0.1353, 0.4623, 0.8036], ["Zr", 0.6532, 0.4809, 0.6905], ["Zr", 0.4757, 0.7887, 0.9374], ["O", 0.2813, 0.8432, 0.8475], ["O", 0.8054, 0.2415, 0.7803], ["O", 0.1738, 0.6749, 0.7198], ["Zr", 0.7507, 0.3565, 0.7467], ["O", 0.1324, 0.5483, 0.8654], ["O", 0.4023, 0.5961, 0.9092], ["O", 0.8352, 0.178, 0.9626], ["O", 0.6733, 0.3444, 0.6631], ["Zr", 0.9857, 0.1738, 0.9356], ["Zr", 0.5377, 0.66, 0.8704], ["Zr", 0.0166, 0.5503, 0.8132], ["Zr", 0.5235, 0.6917, 0.7422], ["O", 0.8492, 0.5377, 0.7209], ["O", 0.5677, 0.3292, 0.724], ["O", 0.482, 0.4835, 0.9623], ["O", 0.3164, 0.8144, 0.9084], ["Zr", 0.4959, 0.2501, 0.8768], ["O", 0.4955, 0.7951, 0.8406], ["Zr", 0.3849, 0.1822, 0.7512], ["Zr", 0.5333, 0.477, 0.8092], ["O", 0.947, 0.0121, 0.9054], ["O", 0.0162, 0.4957, 0.6652], ["Zr", 0.3135, 0.0085, 0.9344], ["O", 0.1498, 0.2905, 0.9016], ["O", 0.9413, 0.8003, 0.7735], ["Zr", 0.8789, 0.1304, 0.756], ["Zr", 0.6629, 0.2209, 0.8133], ["O", 0.7074, 0.3745, 0.895], ["O", 0.1681, 0.3437, 0.665], ["O", 0.5159, 0.0139, 0.7952], ["O", 0.3162, 0.1906, 0.9074], ["O", 0.834, 0.6769, 0.9625], ["O", 0.8234, 0.6668, 0.6642], ["O", 0.3369, 0.1609, 0.9639], ["O", 0.2394, 0.1937, 0.7255], ["O", 0.08, 0.2114, 0.8458], ["Zr", 0.9209, 0.8137, 0.9279], ["O", 0.9392, 0.6201, 0.9084], ["O", 0.6267, 0.3871, 0.8382], ["O", 0.0691, 0.1947, 0.7776], ["O", 0.1594, 0.7261, 0.7868], ["O", 0.6935, 0.8579, 0.6646], ["Zr", 0.3326, 0.8361, 0.6961], ["O", 0.9853, 0.9968, 0.9618], ["O", 0.7422, 0.1825, 0.7249], ["O", 0.3369, 0.0087, 0.7195], ["O", 0.1949, 0.8602, 0.665], ["O", 0.6298, 0.6422, 0.7793], ["O", 0.6998, 0.6644, 0.8389], ["O", 0.004, 0.9538, 0.8302], ["Zr", 0.4749, 0.9307, 0.873], ["O", 0.0082, 0.9951, 0.6644], ["Zr", 0.1503, 0.4764, 0.6944], ["O", 0.4168, 0.5098, 0.8384], ["O", 0.6743, 0.3349, 0.9622], ["O", 0.7758, 0.955, 0.7825], ["O", 0.5075, 0.9919, 0.6648], ["O", 0.5169, 0.4519, 0.8897], ["Zr", 0.3731, 0.8161, 0.8044], ["O", 0.3502, 0.3414, 0.7825], ["O", 0.585, 0.3049, 0.7809], ["O", 0.0502, 0.3597, 0.7342], ["O", 0.1236, 0.9107, 0.9011], ["O", 0.9062, 0.283, 0.9069], ["Zr", 0.1314, 0.7258, 0.881], ["O", 0.3418, 0.5238, 0.7266], ["O", 0.6719, 0.6678, 0.7155], ["O", 0.7557, 0.7154, 0.8975], ["O", 0.1665, 0.3172, 0.9614], ["O", 0.3077, 0.1663, 0.8472], ["O", 0.8325, 0.1666, 0.6625], ["O", 0.4652, 0.9663, 0.9617], ["Zr", 0.1926, 0.0477, 0.6931], ["O", 0.5116, 0.4973, 0.6638], ["O", 0.5897, 0.8604, 0.8962], ["O", 0.9937, 0.4963, 0.9626], ["Zr", 0.2142, 0.4201, 0.7667], ["O", 0.3207, 0.6672, 0.6665], ["Zr", 0.7735, 0.5632, 0.8726], ["Zr", 0.822, 0.819, 0.8035], ["Zr", 0.3602, 0.4024, 0.9258], ["O", 0.6509, 0.8308, 0.9623], ["O", 0.3884, 0.6677, 0.7775], ["Zr", 0.1667, 0.1248, 0.8091], ["O", 0.9621, 0.6552, 0.8474], ["O", 0.154, 0.8478, 0.9616], ["O", 0.5154, 0.8537, 0.7182], ["O", 0.5755, 0.125, 0.8528], ["O", 0.3351, 0.1698, 0.6625], ["O", 0.8893, 0.5194, 0.7777], ["O", 0.8708, 0.3459, 0.8374], ["Zr", 0.8437, 0.8317, 0.6942], ["Zr", 0.8343, 0.3993, 0.9327], ["O", 0.4831, 0.087, 0.9046], ["Zr", 0.133, 0.1047, 0.8785], ["Zr", 0.0174, 0.3369, 0.8659], ["O", 0.8311, 0.9924, 0.7179]]}, "definitions": "The barrier for holes is the channel's valence edge less the insulator's, and that for electrons is the insulator's conduction edge less the channel's. By our own rule, the glass's valence edge passes over one filled level for every 20 anions, which in oxides usually puts it 0.2 to 0.7 eV under the highest, and with nitrogen can put it further. Its conduction edge passes over up to as many empty levels that are spread over fewer than ten atoms.", "run_times": ["r²SCAN and HSE06 on the channel's crystal (8 atoms): 8 s on 16 vCPUs (Intel Xeon).", "melt, quench and vibrations of the glass with PET-MAD, 6 runs (99 atoms): 888 to 1,535 s each on 4 vCPUs (AMD EPYC, Intel Xeon).", "r²SCAN relaxation of the glass in the DFT code, 6 runs (99 atoms): 70 to 394 s each on 16 vCPUs (AMD EPYC, Intel Xeon).", "levels of the glass in the DFT code, once with HSE06 and twice with dielectric-dependent PBE0, 6 runs (99 atoms): 195 to 486 s each on 16 vCPUs (AMD EPYC, Intel Xeon).", "melt and quench of the insulator on the channel with PET-MAD, 10 runs (273 atoms): 609 to 1,631 s each on 16 vCPUs (AMD EPYC, Intel Xeon).", "r²SCAN relaxation of the stack in the DFT code, 10 runs (369 atoms): 152 to 483 s each on 16 vCPUs (AMD EPYC, Intel Xeon)."]}